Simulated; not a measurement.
{"formula": "La3Cu4Zn2", "space_group": "C2/m", "property": "relaxed structure and formation energy", "method": {"name": "r²SCAN", "program": "dft", "known_error": "On alloys and other crystals with few anions or none in our tests, it missed measured formation enthalpies by 0.05 eV per atom and volumes by 1.5% on average. Its competing phases and elements may have used any of our builds. Put on one zero, their energies agreed within 0.13 meV per atom in nine of ten, but about one magnetic run in fifty ended in another state."}, "notes": ["A learned potential took the relaxation's first steps, and DFT finished it. No distortion of lower symmetry was looked for, except any that an order of spins or orbitals brings, so the crystal may be unstable against one.", "The hull is built from a list of measured and predicted phases of these elements, in the same method. Most of those were relaxed by a learned potential and then loosely by DFT, which in a few left the potential's cell as it was.", "In our tests the cohesive energies of 22 transition metals missed by 0.4 eV per atom on average, and a compound carries its elements' errors in proportion.", "The states at the Fermi level are averaged over about 0.1 eV.", "A label such as La1 counts that element's sites, in the structure's order.", "The formation energy is relative to double hcp La, fcc Cu and hcp Zn.", "Our list of phases has no other structure of this formula, so none was compared."], "structure": {"cell": {"a": 10.938, "b": 4.356, "c": 8.507, "beta": 108.61}, "sites": [["La", "2a", 0, 0, 0], ["La", "4i", 0.3393, 0, 0.327], ["Cu", "4i", 0.0623, 0, 0.3964], ["Cu", "4i", 0.2779, 0, 0.9446], ["Zn", "4i", 0.3804, 0, 0.7147]], "relaxed_in": "r²SCAN", "before_relaxation": {"source": "a calculated one from the Alexandria database", "space_group": "C2/m", "cell": {"a": 10.864, "b": 4.437, "c": 8.548, "beta": 109.9}, "sites": [["La", "2a", 0, 0, 0], ["La", "4i", 0.3404, 0, 0.3255], ["Cu", "4i", 0.0647, 0, 0.3975], ["Cu", "4i", 0.2775, 0, 0.9446], ["Zn", "4i", 0.3776, 0, 0.7123]]}}, "values": {"formation_energy_eV_per_atom": -0.247, "energy_above_hull_meV_per_atom": 16, "cohesive_energy_eV_per_atom": 3.62, "band_gap_eV": 0.0, "states_at_fermi_level_per_eV_per_atom": 0.66, "unenhanced_sommerfeld_coefficient_mJ_per_K2_per_mol_of_atoms": 1.55, "density_g_per_cm3": 6.93, "volume_Å3_per_atom": 21.34, "magnetic_order": "none", "dimensions_of_bonding": 3, "is_polar": false, "nearest_neighbours_Å": {"Cu–Cu": 2.52, "Cu–Zn": 2.53, "La–Cu": 3.1}, "neighbours": {"La1": "8 Cu (4 at 3.18 and 4 at 3.22 Å), 4 Zn at 3.21 Å and 2 La at 3.86 Å", "La2": "8 Cu at 3.10 to 3.27 Å, 4 Zn (3 at 3.18 and 1 at 3.20 Å) and 2 La at 3.80 and 3.86 Å", "Cu1": "2 Zn at 2.53 Å, 1 Cu at 2.55 Å and 6 La at 3.13 to 3.27 Å", "Cu2": "2 Cu at 2.52 Å, 1 Zn at 2.55 Å and 6 La at 3.10 to 3.22 Å", "Zn": "3 Cu (2 at 2.53 and 1 at 2.55 Å) and 6 La (3 at 3.18, 1 at 3.20 and 2 at 3.21 Å)"}, "lowest_mixture_of_other_formulas": [{"formula": "LaCu2", "space_group": "P6/mmm", "share_of_atoms": 0.667, "formation_energy_eV_per_atom": -0.195, "structure_is_from": "the Materials Project"}, {"formula": "LaZn2", "space_group": "Imma", "share_of_atoms": 0.333, "formation_energy_eV_per_atom": -0.4, "structure_is_from": "the Materials Project"}], "energy_above_that_mixture_meV_per_atom": 16}, "notes_on_the_results": {"notes": ["The relaxed crystal is itself among the listed phases, one from Alexandria.", "No lower state came from starting with parallel or opposed spins."]}, "run_times": {"relaxation_and_ground_state": ["The learned potential PET-MAD, first guess at the structure, which DFT may not use (9 atoms): 16 s on 4 vCPUs (Intel Xeon).", "r²SCAN single point, 4 runs (9 atoms): from 12 s (192 k-points, light settings) to 18 s (60 k-points, spin-polarised) on 4 vCPUs (AMD EPYC), summing to 56 s.", "r²SCAN single point, 9 runs: from 9 s (9 atoms, 192 k-points, spin-polarised, light settings) to 28 s (18 atoms, 96 k-points, spin-polarised, light settings) on 16 vCPUs (AMD EPYC), summing to 2.2 min.", "r²SCAN relaxation (9 atoms, 240 k-points, 5 steps): 13 s on 16 vCPUs (AMD EPYC).", "r²SCAN single point with band energies (9 atoms, 240 k-points, bands at 346 k-points): 20 s on 16 vCPUs (AMD EPYC).", "Together these used 49 vCPU-minutes."]}}